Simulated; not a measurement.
{"material": "amorphous SiO₂/largely crystalline HfO₂ with an oxide layer of 50% Be and 50% C, at 3.6×10¹⁴ cations/cm²", "family": "thinner and thicker dipole layers between amorphous silica and largely crystalline hafnia", "design": {"dopant": "Be", "codopant": "C", "share": 50, "cations": 4}, "added_cations_1e14_per_cm2": {"Be": 1.81, "C": 1.81}, "method": "Learned potentials made this structure. NEP89 quenched the two films, and PET-MAD relaxed them, and then, with every mass set to 25 u, melted the middle of the stack at 5000 K, held it at 3200 K for 4.5 ps, cooled it to 1400 K in 9 ps and then to 100 K, and relaxed it. r²SCAN at 500 eV (PAW, Γ point, dipole correction) then relaxed it for up to 12 steps, towards 0.12 eV/Å. Atoms tagged 0 stayed where the potentials put them, and those tagged 2 moved as one body. The undoped stacks' and crystalline oxides' values were calculated beforehand in the DFT code, with the same PAW files. A threshold shift is the vacuum step of a blank, which is the same stack with a layer of HfO₂, less this stack's. In trials with C alone, at eight cations a cell, no chain of bonds joined the silica to the hafnia in 12 of 16 cells. The shift of such a cell is that of two separate faces with the oxide between them, and not of a bonded gate stack. About half of the carbon was free CO₂. The blank's layer has as many cations as this one. What HSE06 adds to the blank is taken from a blank with eight. No cell was tested for whether bonds still join the silica to the hafnia.", "check_against_measurements": "At this dose the method failed its check. With La, Al and Y, mean shifts from the blank were 0.165 V off, where predicting no shift gives 0.166, though the three came out in the measured order. From the stack with no layer, which wasn't the check's zero, they were 0.05 V off. The measured values were interpolated or scaled from other doses, and the other elements and quantities are unchecked at this one. No measured shift was compared for Be. No measured shift was compared for C.", "limits": "There is no silicon channel, gate metal or fixed charge, and the layer was put at the interface by hand. The potentials have no explicit long-range electrostatics. PET-MAD's energies favour large dipoles more than r²SCAN's do, so it probably exaggerates differences between layers. The slab's free faces can set its gap. The melt's height is fixed by an assumed volume for each oxide, which the added thickness mostly repeats.", "note": "This is one small glass. Its step scatters from glass to glass by 0.6 to 1.2 V, depending on the layer, so only the mean of many is a prediction. A state's shares are as the DFT code divides it among the atoms, and another division would give other shares.", "zero_of_the_shifts": "The blank only adds HfO₂ to HfO₂, which should shift nothing, yet its vacuum step lies 0.21 ± 0.05 V from that of the stack with no layer, for an unknown cause. So the zero of these shifts is unsure by about that much, and those from the blank were mostly more negative than the measured ones. This layer's mean shift is negative from the blank and positive from the stack with no layer, so the calculation doesn't show which way it moves a threshold.", "threshold_shift_of_all_cells_V": {"mean": -0.078, "standard_error": 0.097, "cells": 120, "mean_from_the_stack_with_no_layer": 0.145}, "r2SCAN": {"vacuum_step_hafnia_less_silica_eV": -3.208, "slab_gap_eV": 1.546, "highest_filled_state_shares": {"Si": 0.07, "O": 0.92, "Hf": 0.0, "Be": 0.0, "C": 0.01}, "lowest_empty_state_shares": {"Si": 0.0, "O": 0.39, "Hf": 0.61, "Be": 0.0, "C": 0.0}, "threshold_shift_V": 1.949, "largest_force_left_eV_per_angstrom": 0.135, "dopants": {"Be": {"effective_coordination_number": 2.78, "oxygen_bond_angstrom": 1.543, "share_of_its_oxygens_on_Si": 0.5, "share_of_its_oxygens_on_Hf": 0.5}, "C": {"effective_coordination_number": 1.99, "oxygen_bond_angstrom": 1.161, "share_of_its_oxygens_on_Si": 0.0, "share_of_its_oxygens_on_Hf": 0.25}}, "Si_O_Si_bridges": 45, "oxygens_on_one_Si": 6, "O_O_bonds": 0}, "structure_from_the_learned_potentials": {"cell_angstrom": [10.5, 10.5, 28.0], "elements": "Si O Si O O O O O O Si O O O O Si Si O Si O Si O O O O Si O Si Si O O Si O O Si Si Si O O O Si O Si O O O Si Si Si Si O O O O O O O O O O O Si Si O O Si O O Si O O O O O O O Hf Hf O O Hf O O O Hf O O Hf O Hf O O Hf O Hf O O Hf Hf O O Hf O O Hf O O O O Hf Hf Hf O O O O O Hf O Hf O O O O O O O O Hf Hf O O O Hf Hf Hf O O O O O O Hf Hf O Be O O Be O C O C O O", "tags": "0001010000110101000111100111100111110110010100100001100100011101111000111121211111212121212121111122121121212222111221222221121112212212122212221111111111", "positions_angstrom": [[9.522, 5.212, 6.536], [1.116, 10.161, 7.746], [8.882, 2.516, 6.529], [1.71, 8.324, 14.59], [2.77, 6.05, 5.704], [8.491, 2.756, 12.629], [8.828, 3.955, 5.752], [6.67, 3.954, 9.102], [2.35, 8.626, 5.822], [1.227, 9.735, 6.157], [0.046, 7.477, 13.063], [9.047, 5.392, 12.615], [7.623, 1.512, 6.262], [4.032, 8.078, 10.288], [9.323, 7.994, 6.476], [3.44, 4.388, 9.258], [2.025, 3.406, 5.441], [4.542, 7.228, 8.987], [2.175, 1.933, 7.492], [3.06, 0.425, 11.208], [8.693, 1.077, 10.624], [0.769, 1.866, 9.633], [2.314, 1.798, 11.697], [5.944, 7.46, 8.168], [6.15, 8.318, 6.788], [2.299, 9.552, 11.732], [9.273, 6.953, 12.162], [10.368, 7.962, 9.548], [2.874, 0.353, 9.571], [8.635, 5.38, 7.904], [1.447, 2.0, 6.034], [7.274, 9.326, 10.527], [6.269, 2.219, 11.032], [6.949, 9.057, 12.134], [9.292, 3.967, 11.847], [1.398, 2.82, 10.827], [1.71, 0.561, 5.314], [4.278, 3.056, 9.54], [5.631, 8.497, 12.708], [3.375, 7.465, 6.272], [9.518, 6.581, 5.693], [8.574, 1.151, 12.234], [7.717, 8.217, 6.368], [4.355, 5.697, 9.531], [3.365, 7.484, 7.897], [2.111, 4.739, 6.417], [1.561, 7.017, 13.674], [8.258, 4.146, 8.879], [6.875, 0.624, 7.428], [3.033, 4.495, 7.713], [9.944, 7.774, 7.982], [7.158, 0.292, 12.607], [0.319, 3.456, 11.854], [5.924, 9.937, 6.88], [8.842, 2.826, 8.127], [9.891, 9.455, 9.934], [4.935, 7.755, 5.817], [0.576, 4.932, 6.916], [10.242, 9.147, 5.787], [1.424, 7.775, 9.956], [8.463, 10.195, 9.817], [5.829, 2.655, 9.575], [5.98, 1.523, 8.421], [9.549, 6.965, 10.564], [2.596, 8.079, 11.079], [8.916, 4.232, 10.324], [8.211, 8.09, 12.605], [1.67, 0.915, 8.644], [10.326, 1.927, 6.157], [8.086, 10.448, 8.273], [2.132, 4.142, 10.198], [2.48, 6.986, 12.315], [1.26, 0.359, 15.221], [6.115, 5.61, 11.908], [1.449, 4.724, 22.682], [0.166, 9.605, 14.213], [8.454, 6.169, 21.152], [9.267, 9.419, 15.59], [8.55, 8.856, 18.481], [10.292, 7.737, 18.607], [2.426, 3.967, 17.501], [1.511, 1.555, 18.872], [6.697, 2.334, 20.676], [10.082, 2.394, 18.492], [1.443, 2.281, 22.619], [4.938, 6.37, 18.988], [3.198, 3.577, 22.258], [10.149, 6.578, 16.923], [6.699, 3.584, 22.262], [5.21, 3.741, 18.239], [4.952, 9.975, 22.678], [3.358, 2.662, 18.506], [10.196, 7.576, 20.661], [3.133, 7.784, 18.447], [8.397, 1.148, 19.023], [1.247, 9.052, 18.324], [1.726, 0.185, 17.064], [4.993, 10.303, 17.46], [6.702, 10.303, 20.865], [8.455, 9.981, 22.676], [8.34, 10.274, 17.073], [3.202, 5.048, 20.866], [7.984, 4.07, 15.361], [6.652, 7.704, 18.495], [10.199, 10.303, 20.855], [6.67, 1.123, 17.004], [3.197, 2.326, 20.67], [10.322, 3.985, 17.208], [4.952, 0.918, 21.156], [10.202, 8.83, 22.244], [1.45, 0.915, 21.143], [10.191, 2.33, 20.664], [4.536, 0.403, 11.745], [10.142, 0.875, 17.251], [6.698, 5.957, 17.279], [8.45, 2.288, 22.628], [4.952, 6.166, 21.155], [6.559, 9.057, 16.932], [3.204, 8.829, 22.248], [6.712, 7.582, 20.67], [3.206, 7.575, 20.666], [3.204, 10.299, 20.858], [4.946, 4.727, 22.686], [3.318, 9.316, 17.011], [4.97, 8.876, 18.881], [1.452, 7.533, 22.614], [4.992, 1.161, 19.06], [1.48, 5.469, 16.61], [8.644, 5.245, 17.369], [8.462, 7.538, 22.627], [6.701, 5.054, 20.873], [8.219, 3.629, 18.461], [8.45, 0.922, 21.15], [1.451, 6.161, 21.148], [6.686, 2.352, 18.606], [4.945, 2.284, 22.632], [5.01, 5.377, 13.933], [4.957, 7.534, 22.625], [8.451, 4.732, 22.683], [10.201, 5.048, 20.862], [1.418, 6.478, 19.01], [6.707, 8.831, 22.254], [10.198, 3.578, 22.254], [1.453, 9.975, 22.669], [5.851, 1.038, 11.834], [9.772, 0.36, 12.942], [8.518, 1.831, 15.138], [5.462, 5.268, 18.022], [3.035, 6.6, 16.934], [5.552, 5.527, 12.916], [1.498, 5.685, 14.615], [8.258, 2.946, 15.187], [3.467, 1.321, 17.035], [8.538, 6.371, 19.026]]}, "structure_after_r2SCAN": {"cell_angstrom": [10.5, 10.5, 28.0], "elements": "Si O Si O O O O O O Si O O O O Si Si O Si O Si O O O O Si O Si Si O O Si O O Si Si Si O O O Si O Si O O O Si Si Si Si O O O O O O O O O O O Si Si O O Si O O Si O O O O O O O Hf Hf O O Hf O O O Hf O O Hf O Hf O O Hf O Hf O O Hf Hf O O Hf O O Hf O O O O Hf Hf Hf O O O O O Hf O Hf O O O O O O O O Hf Hf O O O Hf Hf Hf O O O O O O Hf Hf O Be O O Be O C O C O O", "tags": "0001010000110101000111100111100111110110010100100001100100011101111000111121211111212121212121111122121121212222111221222221121112212212122212221111111111", "positions_angstrom": [[9.522, 5.212, 6.536], [1.116, 10.161, 7.746], [8.882, 2.516, 6.529], [2.07, 8.4, 14.394], [2.77, 6.05, 5.704], [8.486, 2.818, 12.586], [8.828, 3.955, 5.752], [6.67, 3.954, 9.102], [2.35, 8.626, 5.822], [1.227, 9.735, 6.157], [0.287, 7.48, 12.972], [9.172, 5.446, 12.612], [7.623, 1.512, 6.262], [4.106, 8.226, 10.209], [9.323, 7.994, 6.476], [3.438, 4.402, 9.256], [2.025, 3.406, 5.441], [4.542, 7.228, 8.987], [2.175, 1.933, 7.492], [3.113, 0.504, 11.198], [8.709, 1.114, 10.594], [0.776, 1.863, 9.639], [2.331, 1.844, 11.699], [5.944, 7.46, 8.168], [6.15, 8.318, 6.788], [2.28, 9.63, 11.756], [9.446, 7.003, 12.149], [10.408, 8.015, 9.516], [2.886, 0.373, 9.581], [8.635, 5.38, 7.904], [1.447, 2.0, 6.034], [7.332, 9.342, 10.575], [6.289, 2.188, 11.014], [7.081, 9.052, 12.198], [9.316, 4.019, 11.822], [1.398, 2.841, 10.809], [1.71, 0.561, 5.314], [4.285, 3.079, 9.556], [5.788, 8.528, 12.82], [3.375, 7.465, 6.272], [9.518, 6.581, 5.693], [8.636, 1.207, 12.204], [7.717, 8.217, 6.368], [4.313, 5.732, 9.588], [3.365, 7.484, 7.897], [2.111, 4.739, 6.417], [1.829, 7.094, 13.492], [8.258, 4.146, 8.879], [6.875, 0.624, 7.428], [3.033, 4.495, 7.713], [9.944, 7.774, 7.982], [7.258, 0.326, 12.635], [0.327, 3.457, 11.847], [5.924, 9.937, 6.88], [8.842, 2.826, 8.127], [9.921, 9.498, 9.922], [4.935, 7.755, 5.817], [0.576, 4.932, 6.916], [10.242, 9.147, 5.787], [1.485, 7.907, 9.88], [8.478, 10.216, 9.816], [5.834, 2.653, 9.572], [5.98, 1.523, 8.421], [9.668, 6.988, 10.547], [2.668, 8.187, 10.964], [8.936, 4.284, 10.309], [8.411, 8.143, 12.614], [1.67, 0.915, 8.644], [10.326, 1.927, 6.157], [8.086, 10.448, 8.273], [2.12, 4.158, 10.182], [2.685, 7.038, 12.117], [2.054, 0.662, 14.7], [6.264, 5.823, 11.91], [2.269, 5.29, 22.242], [0.869, 9.923, 13.795], [9.274, 6.736, 20.712], [10.184, 9.788, 15.406], [9.338, 9.429, 18.148], [11.066, 8.308, 18.148], [3.123, 4.468, 17.309], [2.337, 2.02, 18.498], [7.517, 2.9, 20.236], [10.93, 2.906, 18.08], [2.262, 2.847, 22.179], [5.745, 6.914, 18.569], [4.018, 4.143, 21.818], [10.909, 7.08, 16.554], [7.519, 4.15, 21.822], [5.993, 4.274, 17.801], [5.772, 10.541, 22.238], [4.17, 3.125, 18.087], [11.016, 8.142, 20.221], [3.95, 8.299, 17.976], [9.223, 1.694, 18.579], [2.078, 9.558, 17.858], [2.534, 0.649, 16.554], [5.81, 10.817, 16.96], [7.522, 10.87, 20.425], [9.275, 10.548, 22.236], [9.177, 10.807, 16.69], [4.022, 5.614, 20.426], [8.638, 4.462, 15.148], [7.467, 8.243, 18.053], [11.018, 10.869, 20.415], [7.508, 1.681, 16.547], [4.017, 2.893, 20.23], [11.09, 4.494, 16.83], [5.772, 1.484, 20.716], [11.022, 9.396, 21.804], [2.27, 1.481, 20.704], [11.01, 2.896, 20.224], [4.557, 0.423, 11.782], [11.019, 1.379, 16.855], [7.483, 6.492, 16.864], [9.27, 2.854, 22.188], [5.772, 6.732, 20.715], [7.412, 9.597, 16.511], [4.023, 9.395, 21.808], [7.532, 8.148, 20.23], [4.025, 8.141, 20.226], [4.024, 10.866, 20.418], [5.766, 5.293, 22.246], [4.145, 9.806, 16.529], [5.783, 9.424, 18.408], [2.271, 8.1, 22.174], [5.828, 1.673, 18.604], [2.231, 5.958, 16.364], [9.412, 5.76, 16.961], [9.281, 8.104, 22.187], [7.521, 5.62, 20.433], [9.028, 4.179, 18.113], [9.27, 1.488, 20.71], [2.271, 6.727, 20.708], [7.492, 2.907, 18.145], [5.765, 2.85, 22.192], [5.274, 5.828, 14.01], [5.777, 8.1, 22.185], [9.271, 5.298, 22.243], [11.02, 5.614, 20.422], [2.205, 7.023, 18.569], [7.527, 9.398, 21.814], [11.017, 4.144, 21.814], [2.273, 10.541, 22.229], [5.911, 1.007, 11.832], [9.918, 0.501, 12.865], [9.679, 2.404, 14.908], [6.218, 5.812, 17.567], [3.87, 7.045, 16.538], [5.76, 5.89, 12.954], [1.961, 5.774, 14.414], [9.151, 3.42, 14.964], [4.242, 1.824, 16.576], [9.325, 6.927, 18.606]]}, "run_times": ["melt and quench of 2 cells with the learned potential PET-MAD, 64 runs (154 atoms): 2,190 to 4,213 s each on 4 vCPUs (AMD EPYC, Intel Xeon).", "r²SCAN relaxation, 121 runs (154 atoms): 111 to 4,008 s each on 16 vCPUs (AMD EPYC, Intel Xeon).", "HSE06 single point, 4 runs (154 atoms): 328 to 388 s each on 16 vCPUs (AMD EPYC)."]}